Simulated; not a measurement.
{"formula": "MoCrCo", "space_group": "Imma", "property": "electric field gradients and quadrupole couplings", "method": {"name": "r²SCAN", "program": "dft", "known_error": "In our tests on 74 crystals, none a known magnet or with a U, 83 quadrupole couplings lay typically 10% from the measured ones, but small ones can be far off, and in four salts with nearly degenerate d orbitals Fe's Mössbauer splittings were mostly 1.6 to 3 times too large."}, "notes": ["The gradients are for atoms at rest. Vzz is the tensor's principal value of largest size. A coupling is the size of eQVzz/h, for the isotope's tabulated quadrupole moment Q (Stone, IAEA, INDC(NDS)-0833, 2021).", "The gradients are those of the magnetic state, whose order, uneven filling of the orbitals or slight distortion can give a site a gradient or an asymmetry that the structure's symmetry forbids. Where it makes a site's atoms differ, the largest is given. An NQR line leaves out the hyperfine field of that order, which would split it.", "The remaining notes are on the crystal's structure and ground state.", "r²SCAN puts the magnetic metals Cr, Fe and Co too low in energy beside many of their compounds, so one that has been made can seem unstable, most of all where that element is among its competing phases.", "r²SCAN can give a metal moments that are too large, or that the real one lacks, and can choose the wrong order."], "caution": "Some of these results are doubtful; see the notes after them.", "structure": {"cell": {"a": 4.615, "b": 4.839, "c": 6.707}, "sites": [["Mo", "4e", 0, 0.25, 0.6253], ["Cr", "4c", 0.25, 0.25, 0.25], ["Co", "4a", 0, 0, 0]], "relaxed_in": "r²SCAN", "starting_structure": "a calculated one from the Alexandria database"}, "values": {"sites": {"Mo": {"Vzz_1e21_V_per_m2": 0.61, "asymmetry": 0.05, "isotope": "95Mo", "quadrupole_coupling_size_MHz": 0.322, "highest_NQR_line_MHz": 0.097}, "Cr": {"Vzz_1e21_V_per_m2": -1.87, "asymmetry": 0.42, "isotope": "53Cr", "quadrupole_coupling_size_MHz": 6.79, "highest_NQR_line_MHz": 3.49}, "Co": {"Vzz_1e21_V_per_m2": 2.56, "asymmetry": 0.85, "Vzz_axis": "at 76° to its shortest bond (to Cr)", "isotope": "59Co", "quadrupole_coupling_size_MHz": 26.0, "highest_NQR_line_MHz": 5.15}}}, "ground_state": {"method": "r²SCAN", "program": "dft", "energy_above_hull_meV_per_atom": 171, "magnetic_order": "antiferromagnetic"}, "notes_on_the_results": {"notes": ["By Löwdin's projections, Co's d orbitals hold 7.72 electrons, and dxy + dx²−y² − (dxz + dyz)/2 − dz² is +0.05, with z along the axis of Vzz. These counts move charge from anions to cations, so they compare only between sites with like neighbours, and to about 0.03 electron. A positive imbalance makes Vzz more positive, but uneven p orbitals, which aren't counted, often outweigh it.", "At Mo and Cr, a coarser mesh of k-points may change the gradient by up to a quarter, or by 0.04 × 10²¹ V/m² where it is small.", "Where the asymmetry is near 1, Vzz's sign and axis say little.", "The remaining notes are on the crystal's structure and ground state.", "In its magnetic order, a distortion strains the crystal by up to 0.3%, which is averaged out in the structure that is given."]}, "run_times": {"this_property": ["r²SCAN single point with electric field gradients, 2 runs (6 atoms, spin-polarised): 3.4 min (2,548 k-points) and 6.7 min (5,202 k-points) on 16 vCPUs (AMD EPYC).", "r²SCAN single point (6 atoms, 1,210 k-points, spin-polarised): 2.0 min on 16 vCPUs (AMD EPYC).", "Together these used 3.2 vCPU-hours."]}}